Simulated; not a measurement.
{"formula": "BaNiSn3", "space_group": "I4mm", "property": "relaxed structure and formation energy", "method": {"name": "r²SCAN", "program": "dft", "known_error": "On alloys and other crystals with few anions or none in our tests, it missed measured formation enthalpies by 0.05 eV per atom and volumes by 1.5% on average."}, "notes": ["A learned potential took the relaxation's first steps, and DFT finished it. No distortion of lower symmetry was looked for, except any that an order of spins or orbitals brings, so the crystal may be unstable against one.", "The values with spin–orbit coupling rest on a further run, with no atom moved. All the others leave it out.", "The hull is built from a list of measured and predicted phases of these elements, in the same method. Most of those were relaxed by a learned potential and then loosely by DFT, which in a few left the potential's cell as it was.", "In our tests the cohesive energies of 22 transition metals missed by 0.4 eV per atom on average, and a compound carries its elements' errors in proportion.", "The states at the Fermi level are averaged over about 0.1 eV.", "A label such as Sn1 counts that element's sites, in the structure's order.", "The formation energy is relative to bcc Ba, ferromagnetic fcc Ni and grey Sn.", "Our list of phases has no other structure of this formula, so none was compared.", "r²SCAN puts grey tin, the reference for Sn, about 0.1 eV per atom too far below white tin, the metal (against the real difference in Mehl et al., arXiv:2010.07168). So a metal's formation energy can be about 0.1 eV too high for each Sn atom, as our fit to measured intermetallics also finds, with a wide scatter. That changes its energy above the hull only where elemental Sn is a competing phase."], "structure": {"cell": {"a": 4.833, "c": 10.97}, "sites": [["Ba", "2a", 0, 0, 0], ["Ni", "2a", 0, 0, 0.3415], ["Sn", "2a", 0, 0, 0.5738], ["Sn", "4b", 0, 0.5, 0.2511]], "relaxed_in": "r²SCAN", "before_relaxation": {"source": "a calculated one from the Materials Project", "space_group": "I4mm", "cell": {"a": 4.838, "c": 11.011}, "sites": [["Ba", "2a", 0, 0, 0], ["Ni", "2a", 0, 0, 0.3412], ["Sn", "2a", 0, 0, 0.5737], ["Sn", "4b", 0, 0.5, 0.2509]]}}, "values": {"formation_energy_eV_per_atom": -0.491, "energy_above_hull_meV_per_atom": 10, "cohesive_energy_eV_per_atom": 3.79, "band_gap_eV": 0.0, "states_at_fermi_level_per_eV_per_atom": 0.38, "unenhanced_sommerfeld_coefficient_mJ_per_K2_per_mol_of_atoms": 0.9, "density_g_per_cm3": 7.16, "volume_Å3_per_atom": 25.63, "magnetic_order": "none", "formation_energy_with_spin_orbit_eV_per_atom": -0.491, "band_gap_with_spin_orbit_eV": 0.0, "states_at_fermi_level_with_spin_orbit_per_eV_per_atom": 0.37, "dimensions_of_bonding": 3, "is_polar": true, "nearest_neighbours_Å": {"Ni–Sn": 2.55, "Ba–Sn": 3.51}, "neighbours": {"Ba": "12 Sn (4 at 3.51, 4 at 3.65 and 4 at 3.66 Å) and 5 Ni (1 at 3.75 and 4 at 3.83 Å)", "Ni": "5 Sn (1 at 2.55 and 4 at 2.61 Å) and 5 Ba (1 at 3.75 and 4 at 3.83 Å)", "Sn1": "1 Ni at 2.55 Å, 4 Sn at 3.10 Å and 4 Ba at 3.51 Å", "Sn2": "2 Ni at 2.61 Å (135° apart), 6 Sn (2 at 3.10 and 4 at 3.42 Å) and 4 Ba (2 at 3.65 and 2 at 3.66 Å)"}, "lowest_mixture_of_other_formulas": [{"formula": "BaSn2", "space_group": "P-3m1", "share_of_atoms": 0.6, "formation_energy_eV_per_atom": -0.696, "structure_is_from": "the Materials Project"}, {"formula": "NiSn", "space_group": "P6_3/mmc", "share_of_atoms": 0.4, "formation_energy_eV_per_atom": -0.21}], "energy_above_that_mixture_meV_per_atom": 10}, "notes_on_the_results": {"notes": ["The relaxed crystal is itself among the listed phases, one from the Materials Project, and the Materials Project or the COD lists a sample in its space group.", "No lower state came from starting with parallel or opposed spins."]}, "run_times": {"relaxation_and_ground_state": ["r²SCAN single point, 8 runs: from 4 s (5 atoms, 256 k-points, light settings) to 44 s (10 atoms, 128 k-points, spin-polarised, light settings) on 4 vCPUs (AMD EPYC), summing to 2.8 min.", "r²SCAN single point (10 atoms, 128 k-points, spin-polarised, light settings): 29 s on 16 vCPUs (AMD EPYC).", "r²SCAN relaxation (5 atoms, 288 k-points, 5 steps): 25 s on 4 vCPUs (AMD EPYC).", "r²SCAN single point with band energies (5 atoms, 400 k-points, bands at 153 k-points): 17 s on 4 vCPUs (AMD EPYC).", "r²SCAN single point with density of states (5 atoms, 147 k-points, 1,176-point k-mesh for the density of states): 9 s on 4 vCPUs (AMD EPYC).", "r²SCAN+SOC single point with density of states (5 atoms, 147 k-points, 1,176-point k-mesh for the density of states): 21 s on 16 vCPUs (AMD EPYC).", "Together these used 28 vCPU-minutes."]}}